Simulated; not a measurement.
{"formula": "Sc2Pd3Cu4", "space_group": "C2/m", "property": "plasma frequency and Fermi velocity", "method": {"name": "r²SCAN", "program": "The DFT code and BoltzTraP2 26.3.1", "known_error": "In our tests on 28 metals, its plasma frequencies missed the measured ones by 13% in the median and were mostly too high, most of all in the magnets Fe and FeSn, at 1.7 and 2.6 times the measured."}, "notes": ["BoltzTraP2 interpolated the bands from 3128 irreducible k-points. The sums over the Fermi surface are at 300 K, without spin–orbit coupling. The plasma frequency is Drude's, unscreened. All electrons are taken to have one mean free path λ, which isn't calculated. Correlations that make electrons heavier are left out."], "structure": {"cell": {"a": 8.939, "b": 3.815, "c": 8.208, "beta": 111.35}, "sites": [["Sc", "4i", 0.3334, 0, 0.7734], ["Pd", "2a", 0, 0, 0], ["Pd", "4i", 0.3383, 0, 0.4398], ["Cu", "4i", 0.0059, 0, 0.6676], ["Cu", "4i", 0.3318, 0, 0.107]], "relaxed_in": "r²SCAN", "starting_structure": "a calculated one from the Alexandria database"}, "values": {"plasma_frequency_eV": 4.14, "rms_fermi_velocity_1e5_m_per_s": 4.41, "resistivity_times_mean_free_path_1e-16_ohm_m2": 13.9, "lowest_plasma_frequency_eV": 3.98, "highest_plasma_frequency_eV": 4.37, "resistivity_times_mean_free_path_along_best_axis_1e-16_ohm_m2": 12.6, "resistivity_times_mean_free_path_along_worst_axis_1e-16_ohm_m2": 15.2}, "ground_state": {"method": "r²SCAN", "program": "dft", "energy_above_hull_meV_per_atom": 82, "magnetic_order": "none"}, "notes_on_the_results": {"notes": ["The plasma frequency is 4.37 eV along b, 4.05 at 4° from a and 3.98 at 4° from the normal to the ab plane, with a root mean square of 4.14. On their own k-mesh, these sums have 0.49 states per eV and atom at the Fermi level.", "The resistivity times λ is 12.6 × 10⁻¹⁶ Ω m² along b, 14.1 at 3° from the normal to the bc plane and 15.2 at 3° from c, with a harmonic mean of 13.9."]}, "run_times": {"this_property": ["r²SCAN single point with band energies, 11 runs (9 atoms, 384 k-points): from 12 s (bands at 164 k-points) to 19 s (bands at 320 k-points) on 16 vCPUs, summing to 2.8 min.", "BoltzTraP2, band interpolation and Boltzmann transport, 4 runs (9 atoms, 4 bands): from 3 s (164 irreducible k-points) to 51 s (3,128 irreducible k-points) on 4 vCPUs (AMD EPYC), summing to 67 s.", "Together these used 49 vCPU-minutes."]}}